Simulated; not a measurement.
{"formula": "PdSeO4", "space_group": "C2/c", "property": "point defect", "of": {"defect": "interstitial H"}, "method": {"name": "r²SCAN supercell at one k-point, searched from several starting structures in PBEsol, corrected for its size, and set against HSE06's band edges", "program": "VASP 6.6.1, with our DFT code for the band edges and the permittivity, and pydefect 0.10.1 for the correction", "known_error": "This sort of defect wasn't checked systematically, but donors' levels deeper than 0.1 eV were 0.4 eV from measured ones on average, and anion vacancies' 0.6 eV; formation energies were 0.5 eV off for Schottky and Frenkel pairs, nearly all in halides, and a like calculation of neutral oxygen vacancies was 0.8 eV off."}, "notes": ["Charges from +1 to −1 were calculated, in a supercell of 48 atoms whose images lie 9.9 Å apart. There, at one mean-value k-point, away from Γ, VASP relaxed 13 defect structures with PBEsol, and then, with r²SCAN, the best at each charge that the defect held. A relaxation stops, often at its first step in the second functional, once it is predicted to gain under 4 meV more in the first or 8 meV in the second, and that gain is counted. One that runs out of steps may have up to 50 meV left. The size correction (after Kumagai and Oba) uses a static permittivity of 4.9 to 6.6 by axis.", "Only its likeliest places were calculated, so a lower one may have been missed. Only the nearest neighbours are listed, so longer bonds may be left out. In such a compound of Pd, HSE06's gap may be too wide as well as too narrow, and the levels' depths err with it. The edges' error also passes into the formation energies of charged states, and of those with a shallow or localised carrier.", "The remaining notes are on the crystal's structure and ground state.", "In our tests on compounds of Rh, Ir, Pd, Pt or Au with oxygen or a halogen, the gap in r²SCAN was typically 30 to 50% narrower than HSE06's, which may itself be too wide."], "caution": "Some of these results are doubtful; see the notes after them.", "structure": {"cell": {"a": 7.961, "b": 5.883, "c": 7.925, "beta": 96.81}, "sites": [["Pd", "4c", 0.25, 0.25, 0], ["Se", "4e", 0, 0.0712, 0.25], ["O", "8f", 0.0186, 0.2311, 0.0799], ["O", "8f", 0.1766, 0.0809, 0.7827]], "relaxed_in": "r²SCAN", "starting_structure": "a calculated one from the Materials Project"}, "values": {"host_band_gap_eV": 3.3, "stable_charges": null, "transition_levels": [{"charges": "+1/0", "above_valence_band_eV": null, "below_conduction_band_eV": null}, {"charges": "0/-1", "above_valence_band_eV": null, "below_conduction_band_eV": null}], "formation_energy_with_fermi_level_at_valence_band_top_eV": {"+1": 0.16, "0": null, "-1": 2.81}, "formation_energy_with_fermi_level_in_mid_gap_eV": 1.16, "growth_for_these_energies": {"chemical_potentials_from_elements_at_0_K_eV": {"H": -1.5}, "in_equilibrium_with": ["the phases into which the crystal would decompose, in its place", "solid PdO₂ (structure by analogy)", "solid H₂O from the Materials Project", "solid Pd₂O₃ from OQMD"]}, "unpaired_electrons": {"+1": 0, "0": 1, "-1": 0}}, "ground_state": {"method": "r²SCAN", "program": "our DFT code", "energy_above_hull_meV_per_atom": 77, "magnetic_order": "none"}, "notes_on_the_results": {"notes": ["Aligned by the mean electrostatic potential, HSE06's valence-band top lies 0.95 eV below r²SCAN's, and its conduction-band bottom 0.72 eV above r²SCAN's, whose gap is 1.63 eV with the supercell's settings. Unless it is said below, a deep level stays put while those edges move, so its depth changes by that edge's shift.", "At a charge of +1, it has 1 O at 0.99 Å. At a charge of 0, with one unpaired electron and 44% of the atoms' spin on one O and one Pd, it has 1 O at 0.99 Å, and one O atom has moved 0.8 Å towards it. At a charge of −1, it has 1 O at 0.98 Å, and one O atom has moved 1.2 Å towards it.", "By these energies the crystal can't form from O₂ at 1000 K and 1 bar (−1.10 eV for O), so, of the growths that its competing phases allow, the one that needs the least of that gas is taken, whether or not it is the best. These energies put the crystal 77 meV per atom above its competing phases of other formulas, so it is taken as level with them, which narrows the chemical potentials' range or fixes them. From H₂ gas at 1000 K and 1 bar, whatever else that would form, H⁺ costs −0.62 eV with the Fermi level at the valence-band top.", "The following capture's numbers are only for information, and aren't settled, since the energy of one of its two charges isn't. At a charge of 0 the defect can capture an electron from the conduction-band bottom, which frees 1.79 eV. The atoms then move, and give 0.52 eV to phonons, so the emission peaks at 1.26 eV. Of that relaxation, 0.15 eV is the correction for the cell's size, mostly for the ions' polarisation beyond it. The motion and its forces are only those within the cell. By the forces that set off that motion, the phonons' mean energy is 75 meV, and so the Huang–Rhys factor is 7.0. That makes the band 0.47 eV wide at half its height in the cold, and 0.49 eV at 300 K. The two states' parabolas cross 0.76 eV up, which is the classical barrier to capture without light. Any error in HSE06's gap passes into these energies. The atoms' path between the two charges isn't known, so the phonons' energy, the Huang–Rhys factor and the barrier can't be trusted. The electron is taken from its band's edge, though by this method it first traps itself in this crystal, by 0.44 eV, which would lower the zero-phonon line by as much. In our tests in GaN, this method's emission peaks were 0.15 to 0.9 eV too low.", "This method gives each carrier all of its band edge's move from r²SCAN to HSE06, or none of it, though a carrier may really take a part. Carriers that several atoms near the defect share are given none, which may leave the calculated state too low at a charge of 0. So the energy at a charge of 0 turns on that, and isn't settled. That leaves the list of stable charges and the levels (+1/0) and (0/−1) unsettled.", "H is bonded at −1 as it is at +1, so it isn't a hydride there, and the two electrons are on the host.", "These numbers aren't settled, and are only for information. The charges that came out stable are +1, 0 and −1. With the Fermi level at the valence-band top, the formation energy came out at 1.29 eV at a charge of 0. Counted from the valence-band top, the runs put the level (+1/0) at 1.13 eV and the level (0/−1) at 1.52 eV.", "Steam and hydrogen's other gaseous compounds are counted only as solids at 0 K, so in a crystal that hydrogen reduces easily the true formation energy is higher. With the Fermi level less than 0.50 eV below the conduction-band bottom its energy is below zero, so it would form until it had pushed the Fermi level back. No growth is in equilibrium with so unstable a crystal. Its own atoms' chemical potentials are on average 0.08 eV higher than those that are used, and one element's may be many times that, which would shift the formation energies, but not the levels.", "The remaining notes are on the crystal's structure and ground state.", "Learned potentials relaxed some other structures of this formula and put them higher, and DFT didn't calculate them, so one may still be lower."]}, "run_times": {"this_property": ["Our DFT code, r²SCAN single point (12 atoms, 48 k-points): 10 s on 4 vCPUs (Intel Xeon Platinum 8488C).", "Our DFT code, HSE06 single point with band energies (12 atoms, 48 k-points, bands at 6 k-points): 73 s on 16 vCPUs (AMD EPYC).", "Our DFT code, r²SCAN single point with band energies (12 atoms, 108 k-points, bands at 4 k-points): 9 s on 4 vCPUs (AMD EPYC).", "Our DFT code, r²SCAN DFPT Γ-point phonons, permittivity and Born charges with their ground state (12 atoms, 96 k-points, further k-points of its own for the field's response): 41 s on 16 vCPUs (Intel Xeon).", "pydefect, finite-size charge corrections, 18 runs: 2 to 3 s each on 4 vCPUs (AMD EPYC), summing to 50 s.", "Its runs, timed or not, include those on the perfect crystal, and any on an element, but not those behind its hull of competing phases."]}}